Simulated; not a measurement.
{"formula": "SrCu5Al7", "space_group": "Imm2", "property": "orbital make-up of the electronic states", "method": {"name": "r²SCAN, with Löwdin's projections of the states", "program": "our DFT code", "known_error": "In our tests on 61 crystals, our DFT code and VASP agreed within 0.05 eV on a centre and 1 point on a share nine times in ten, but another choice of orbitals often changes a share by 10 to 60% of itself, and typically moves a centre by 0.1 eV, or by 0.3 for an early metal's d and 0.7 for a metal's p."}, "notes": ["Our DFT code projects the states on free atoms' orbitals, made orthogonal by Löwdin's method, and our own script averages over energy, so counts and shares are approximate.", "A shell's centre is the mean energy of the middle 80% of its filled states, over all its element's atoms, and its marks are the means around their 10% and 90% points. Its count includes its share of the bonds, so a formally empty shell has one too.", "Energies are from the Fermi level, and states are counted down to −12 eV, or −17 for Al 3p. A shell may have gaps between its marks, so its centre is a mean and needn't be a level. Weight in a distant band can pull a mark far out, and the centre too.", "Densities of states are of both spins, and are converged to about 5%, except beside narrow peaks and in dips. Those at the Fermi level are averaged over about 0.1 eV, so beside a steep edge they take in its tail.", "The rest of the states lies in shells that aren't named, such as most elements' outer s, or in no orbital, as between the atoms. Most metals' empty p shells aren't projected on, so their neighbours' counts and shares take in part of that weight.", "The empty d shell of Sr is projected on for the shares, and not for the counts.", "The d shell of Sr is wide enough to take in part of the neighbours' states, so its weight at the Fermi level can be too high."], "structure": {"cell": {"a": 5.106, "b": 8.818, "c": 8.751}, "sites": [["Sr", "2a", 0, 0, 0], ["Cu", "2b", 0, 0.5, 0.2714], ["Cu", "8e", 0.2487, 0.2519, 0.7516], ["Al", "2a", 0, 0, 0.3533], ["Al", "2a", 0, 0, 0.6538], ["Al", "2b", 0, 0.5, 0.7334], ["Al", "4d", 0, 0.282, 0.4967], ["Al", "4d", 0, 0.3509, 0.0119]], "relaxed_in": "r²SCAN", "starting_structure": "a calculated one from the Alexandria database"}, "values": {"filled_shells": {"Cu 3d": {"electrons_per_atom": 9.7, "centre_eV": -3.78, "lower_mark_eV": -4.9, "upper_mark_eV": -2.7}, "Al 3p": {"electrons_per_atom": 2.5, "centre_eV": -3.79, "lower_mark_eV": -8.0, "upper_mark_eV": -0.8}}, "states_at_the_fermi_level_per_eV_per_atom": 0.23, "mean_states_per_eV_per_atom_in_ranges_from_the_fermi_level": {"−1.5 to 0 eV": 0.33, "−0.3 to 0 eV": 0.24, "0 to 0.3 eV": 0.23, "0 to 1.5 eV": 0.25}, "shares_at_the_fermi_level_percent": {"Al 3p": 52, "Sr 4d": 13, "Cu 3d": 12, "the rest": 23}, "states_at_the_fermi_level_per_eV_per_atom_of_its_element": {"Sr 4d": 0.39, "Cu 3d": 0.073, "Al 3p": 0.23}}, "ground_state": {"method": "r²SCAN", "program": "our DFT code", "energy_above_hull_meV_per_atom": 46, "magnetic_order": "none"}, "notes_on_the_results": {"notes": ["Within 1.5 eV of the Fermi level the density of states, per eV and atom and averaged over about 0.1 eV, is highest (0.50) at the lower end of that range. Within 1.5 eV of the Fermi level it is lowest (0.20) at +0.50 eV."]}, "run_times": {"this_property": ["Our DFT code, r²SCAN single point with density of states, 2 runs (13 atoms, 8×8×8 k-mesh, 15×15×15 k-mesh for the density of states): 84 to 91 s each on 16 vCPUs (AMD EPYC).", "Of these, the runs added for the analysis of the shells (methods run: r²SCAN) used 24 vCPU-minutes.", "Of these, the runs added for the analysis of the Fermi level (methods run: r²SCAN) used 22 vCPU-minutes.", "A calculation may also rest on runs that weren't added for it."]}}